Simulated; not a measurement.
{"formula": "Sr5Ga6O14", "space_group": "P2_1/c", "property": "point defect", "of": {"defect": "N on O's site", "site": ["O", "4e", 0.3369, 0.2381, 0.6387]}, "method": {"name": "HSE06 supercell at one k-point, with the atoms held where r²SCAN left them after a search in PBEsol, and corrected for its size", "program": "VASP 6.6.1, with our DFT code for the band gap and the permittivities, and pydefect 0.10.1 for the correction", "known_error": "Only two deep acceptors' levels were checked, which were 0.06 and 0.13 eV deeper than measured."}, "notes": ["Only the nearest neighbours are listed, so longer bonds may be left out.", "The remaining notes are on the crystal's structure and ground state.", "The measured crystal that matches it was made under high pressure, and may be only metastable at normal pressure.", "The gap in r²SCAN is typically 20 to 30% too narrow, by our tests."], "caution": "Some of these results are doubtful; see the notes after them.", "values": {"host_band_gap_eV": 4.76, "stable_charges": null, "transition_levels": [{"charges": "+3/+2", "above_valence_band_eV": 0.62, "below_conduction_band_eV": 4.14}, {"charges": "+2/0", "above_valence_band_eV": null, "below_conduction_band_eV": null}, {"charges": "0/-1", "above_valence_band_eV": 2.57, "below_conduction_band_eV": 2.19}]}, "structure": {"cell": {"a": 8.156, "b": 8.191, "c": 10.894, "beta": 92.33}, "sites": [["Sr", "2a", 0, 0, 0], ["Sr", "4e", 0.1593, 0.09, 0.469], ["Sr", "4e", 0.4083, 0.7477, 0.0026], ["Ga", "4e", 0.1043, 0.7287, 0.7394], ["Ga", "4e", 0.2688, 0.0862, 0.753], ["Ga", "4e", 0.3867, 0.0598, 0.2122], ["O", "4e", 0.1015, 0.1816, 0.8377], ["O", "4e", 0.1058, 0.7208, 0.9056], ["O", "4e", 0.1633, 0.5774, 0.1618], ["O", "4e", 0.228, 0.5819, 0.6515], ["O", "4e", 0.3369, 0.2381, 0.6387], ["O", "4e", 0.4133, 0.0586, 0.3771], ["O", "4e", 0.4243, 0.0104, 0.8654]], "relaxed_in": "r²SCAN", "starting_structure": "a measured one from the Crystallography Open Database"}, "ground_state": {"method": "r²SCAN", "program": "our DFT code", "energy_above_hull_meV_per_atom": 4, "magnetic_order": "none"}, "notes_on_the_results": {"notes": ["Charges from +3 to −1 were calculated, in a supercell of 100 atoms whose images lie 11.6 Å apart. There, at one mean-value k-point, away from Γ, VASP relaxed 16 defect structures with PBEsol, and then, with r²SCAN, the best at each charge that the defect held. A relaxation stops, often at its first step in the second functional, once it is predicted to gain under 4 meV more in the first or 8 meV in the second, and that gain is counted. One that runs out of steps may have up to 50 meV left. The size correction (after Kumagai and Oba) uses a static permittivity of 8.2 to 12.2 by axis. Of three sites it is on the one that is lowest at a charge of −1, by 0.19 and 0.50 eV in PBEsol. Its other charges were started only there, and on another site its levels may differ. Of the seven sites that O has, only three were calculated.", "VASP then ran HSE06 on five of the defect's structures and on the perfect cell, with the atoms held. Those are the states that were stable in r²SCAN or might become so, and the hybrid hasn't tested any other charge. The valence-band top is the perfect cell's highest level, moved by r²SCAN's step from its k-point to the true top, and the gap of 4.8 eV is HSE06's by our DFT code.", "The study in r²SCAN has these doubts. The closed shell at a charge of +1 came out unstable beside a stable open one, from whose structure it wasn't started. So a lower form or spin of it may have been missed, and its energy and levels aren't settled. The hybrid ran only on its structures, so a level beside a charge of +1 isn't settled here either.", "As the Fermi level rises through the gap, the defect's charge seems to go from +3 to +2, then 0, then −1. (+3/+2) lies 0.62 eV above the valence-band top and 4.14 eV below the conduction-band bottom. (+2/0) isn't settled, and came out 1.34 eV above the valence-band top and 3.43 eV below the conduction-band bottom. It takes more than one electron at once (negative U), and there the charge +1 lies 0.14 eV higher. (0/−1) lies 2.57 eV above the valence-band top and 2.19 eV below the conduction-band bottom.", "Counting from the valence-band top, the study from r²SCAN's energies, in the same gap, has (+3/+2) at 0.41 eV; (+2/0) at 1.22 eV; (0/−1) at 2.58 eV. Not all of that study's levels are settled.", "At a charge of −1, it has 2 Ga at 1.86 Å and 2 Sr at 2.51 to 2.61 Å, where O had 2 Ga at 1.87 Å and 2 Sr at 2.60 to 2.64 Å. At a charge of 0, with one unpaired electron and 84% of the atoms' spin on one N, it has 2 Ga at 1.91 Å and 2 Sr at 2.63 to 2.68 Å, where O had 2 Ga at 1.87 Å and 2 Sr at 2.60 to 2.64 Å. At a charge of +2, with one unpaired electron and 86% of the atoms' spin on one N and one O, it has 1 O at 1.39 Å, 1 Ga at 1.95 Å and 1 Sr at 2.81 Å, where O had 2 Ga at 1.87 Å and 2 Sr at 2.60 to 2.64 Å (of which 1 Sr is now 3.08 Å away and 1 Ga is now 2.09 Å away), and lies 0.7 Å off the site, and one O atom has moved 1.3 Å towards the defect's site. At a charge of +3, it has 2 O at 1.42 to 1.54 Å, 1 Ga at 1.93 Å and 1 Sr at 2.65 Å, where O had 2 Ga at 1.87 Å and 2 Sr at 2.60 to 2.64 Å (of which 1 Sr is now 2.86 Å away and 1 Ga is now 3.88 Å away), and lies 1.4 Å off the site, and 3 O atoms have moved 0.7 to 0.9 Å off their sites.", "At a charge of +2, HSE06 leaves a force of 1.2 eV/Å, net of any in the perfect cell, on an atom, so that state might gain up to some tenths of an eV by relaxing.", "In the study in r²SCAN, the last hole at a charge of +3 is bound hardly more deeply, if at all, than one that traps itself in the perfect crystal, which gains 0.95 eV with its self-interaction avoided. So it may belong or pass to the host, and that charge may not be stable. HSE06 often makes so wide a gap too narrow, by a few tenths of an eV or, in the widest, by over 2 eV, so levels may lie further from one edge or both than is given, and one just inside the true gap may be missed."]}, "run_times": {"this_property": ["Our DFT code, r²SCAN single point (50 atoms, 18 k-points): 12 s on 16 vCPUs (AMD EPYC).", "Our DFT code, HSE06 single point with band energies (50 atoms, 8 k-points, bands at 1 k-point): 2.8 min on 32 vCPUs (AMD EPYC).", "Our DFT code, r²SCAN single point with band energies (50 atoms, 36 k-points, bands at 4 k-points): 19 s on 16 vCPUs (AMD EPYC).", "Our DFT code, r²SCAN DFPT Γ-point phonons, permittivity and Born charges with their ground state (50 atoms, 18 k-points, further k-points of its own for the field's response): 5.1 min on 16 vCPUs (AMD EPYC).", "pydefect, finite-size charge corrections, 21 runs: 2 to 3 s each on 4 vCPUs, summing to 49 s.", "Its runs, timed or not, include those on the perfect crystal, and the semilocal search for the defect's structures."]}}